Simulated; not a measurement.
{"what": "The least recoil energy that knocks MoO₃ off a surface, as in sputtering and in the ion step of plasma atomic layer etching", "surface": "a monolayer of MoS₂, then modified (S replaced by 2 O: 16 in the cell, or 11.5 per nm²)", "kick": "It's given to the group MoO₃, led by its Mo, with ligands that it shared with its neighbours, along the outward normal. All its atoms get the same velocity, whereas a real collision usually hits one. Of a recoil of the Mo alone, only 67% would be the motion of the group as a whole, so its threshold could be quite different.", "series": "Other records change the material, its ending, the modifier, its coverage, the kicked atoms or the angle.", "method": "Born–Oppenheimer molecular dynamics in plane-wave PAW DFT, with r²SCAN in VASP, a cutoff of 400 eV and no dipole correction. It has Γ alone, Gaussian smearing of 0.08 eV, whose free energy it follows, and the PAW files Mo, O and S.", "search": "The kicked atoms are given one common velocity, and the rest start still, at 0 K. Velocity Verlet moves them on VASP's forces, with no thermostat and a time step that keeps each move under about 0.1 Å. As bonds stretch, the electrons are solved again from spin-polarised starts, and a lower state is taken. A trial near the threshold then goes back to about where that state became the lower. The energy that it still gains is added to the outward motion of the kicked atoms and their ligands. A trial ends once the leading atom has turned back, or has come clear, with whatever it carries, by 2.5 Å more than the covalent radii's sum and at least 4 Å, or by 0.8 Å less once it's over the whole slab and pulled by under 0.2 eV/Å. One that does neither in 1.6 ps or 700 steps, or that nears the slab's next image, counts as not leaving. One that is clear counts as leaving if it has energy to spare. That is its kinetic energy along the normal, less the binding that remains and the numerical drift of the total energy, of which a hot molecule, or one with atoms that weren't kicked, is charged only its rise's share. The binding comes from the slab and the fragment calculated apart, each neutral and as it stands. Kicks are tried until one that takes it off and one that doesn't lie within 6%. That assumes that a stronger kick never does less, which can fail where the atom runs into others or can take them with it. Where that seemed likely, a weaker kick was tried too.", "limits": "This is one site and one direction, and counts only the first flight. What leaves is taken to be neutral, and the electrons stay in their lowest state that was found. Their total spin is free to change, which a real flight may be too quick for, and would then cost more. There are no vibrations, which would spread the threshold, and no spin–orbit coupling, which would lower it for a heavy open-shell atom. It isn't the ion energy at which sputtering begins, since an ion passes on only part of its energy, and that has to be turned outwards.", "check_against_measurements": "Three thresholds in r²SCAN were checked against electron-beam damage. A threshold's largest part is the energy to free an atom, which was checked by 24 elements' cohesive energies, without zero-point or spin–orbit terms. In r²SCAN those are a mean of 0.36 eV (6%) off, and the differences between elements 0.51 eV (25%), of which 94% have the right sign. The three thresholds meet the marks that were set beforehand, and those differences miss theirs, of 20%. Neither check has a surface of this sort, so it's unchecked.", "slab": "Mo₁₆O₃₂S₁₆, over 140 Å². The sheet has the bulk crystal's lattice, and hangs free. The modified layer is the lowest, in r²SCAN+rVV10 in our DFT code, of those that learned potentials proposed after 34,861 trial structures. A plasma leaves a layer that is less ordered, and often thicker. Its lattice is r²SCAN+rVV10's, from our DFT code. Its free atoms were relaxed in r²SCAN in VASP, to a largest force of 0.04 eV/Å.", "threshold_in_r²SCAN": {"eV": 11.7, "between_eV": [11.43, 12.06], "found": "as the middle of those two kicks, to within 2.7%", "the_Mo_leaves_just_above_it_as": "MoO₃"}, "the_kicked_atoms": {"about": "In r²SCAN, before the kick. Bonds are judged by distance, up to 1.25 times the covalent radii's sum, but none is counted between a compound's cations, and only one for an H on a non-metal. Bader's charges scatter by about 0.1 e between like atoms.", "kicked_mass_Da": 143.9, "depth_of_the_Mo_under_the_highest_atom_Å": 1.17, "bonds_to_the_rest_Å": {"Mo–O": [1.83], "O–Mo": [1.93, 2.16]}, "bonds_within_the_group_Å": {"Mo–O": [1.7, 1.79, 1.87]}, "Bader_charges_e": {"the_kicked_Mo": 2.36, "the_whole_group": -0.08, "mean_of_the_atoms_that_hold_it": {"Mo": 2.43, "O": -0.95}}, "the_slab's_gap_on_these_k_points_eV": 0.98}, "frozen_removal_energy": {"about": "The energy to take the kicked atoms far away with every atom frozen, theirs and the slab's, as single points on the r²SCAN structure. The slab and the free atoms are each neutral, and each the lowest that a few starting spins led to. The other methods start from r²SCAN's electronic states, and only rVV10 has long-range dispersion. Nothing relaxes, so it's more than a desorption energy.", "eV": {"r²SCAN": 8.87, "r²SCAN+rVV10": 9.31, "PBEsol": 8.72, "RPBE": 7.01, "HSE06": 8.48}, "the_methods": "agree that it costs energy", "spread_eV": 2.3, "spread_%_of_r²SCAN's": 25.9, "moments_in_r²SCAN_μB": {"free MoO₃": 0, "the slab that is left": 0.0}}, "trials_in_r²SCAN": [{"kick_eV": 11.43, "outcome": "the Mo turned back", "after_fs": 1359, "steps_calculated": 476, "highest_rise_of_the_group's_centre_Å": 6.44, "gained_by_changes_of_spin_state_eV": 0.05, "drift_of_the_total_energy_%_of_the_kick": 3.3}, {"kick_eV": 12.06, "outcome": "MoO₃ leaves", "kicked_atoms_that_the_Mo_left_behind": ["O"], "after_fs": 459, "steps_calculated": 178, "highest_rise_of_the_group's_centre_Å": 5.85, "binding_that_remains_eV": 0.01, "spare_eV": 0.32, "gained_by_changes_of_spin_state_eV": 0.05, "drift_of_the_total_energy_%_of_the_kick": 4.6}, {"kick_eV": 12.72, "outcome": "MoO₃ leaves", "kicked_atoms_that_the_Mo_left_behind": ["O"], "after_fs": 387, "steps_calculated": 169, "highest_rise_of_the_group's_centre_Å": 5.76, "binding_that_remains_eV": 0.01, "spare_eV": 0.62, "gained_by_changes_of_spin_state_eV": 0.07, "drift_of_the_total_energy_%_of_the_kick": 3.8}], "the_slowest_flight_that_left": {"about": "In r²SCAN, after the kick of 12.06 eV. The rise, the kinetic energy and the pull are along the normal, for the centre of mass of the kicked atoms with any ligands that hung on them, less any that have broken away. Their moment is that within the PAW spheres, which hold only part of it.", "columns": ["fs", "rise_Å", "kinetic_energy_eV", "the_cell's_potential_energy_eV", "pull_back_eV_per_Å", "moment_μB"], "rows": [[14.3, 0.55, 9.64, 2.03, 6.27, 0.0], [28.4, 1.02, 6.67, 4.03, 6.26, 0.0], [47.94, 1.52, 3.66, 5.86, 5.28, 0.01], [75.73, 2.04, 2.02, 6.67, 0.78, 0.45], [109.79, 2.51, 1.41, 5.95, -0.73, 0.0], [151.69, 3.01, 1.18, 6.57, 0.05, 0.0], [213.82, 3.51, 0.27, 6.97, 0.54, 0.0], [291.37, 4.39, 0.56, 7.19, 0.74, 0.0], [306.37, 4.52, 0.42, 7.42, -0.02, 0.0], [366.37, 5.0, 0.55, 7.49, 0.06, 0.0], [416.84, 5.51, 0.49, 7.28, 1.14, 0.0]], "hardest_pull_eV_per_Å": 6.47, "at_a_rise_of_Å": 0.63, "as_MoO₃_comes_clear": {"angle_from_the_normal_deg": 53, "kinetic_energy_of_its_sideways_motion_eV": 0.91, "kinetic_energy_of_its_rotation_and_vibration_eV": 0.56, "kinetic_energy_of_the_slab_eV": 3.25, "largest_move_of_an_atom_of_the_slab_Å": 3.53}}, "tests_of_the_method": {"The frozen removal energy in r²SCAN on a shifted 2×2 mesh": {"eV": 8.88, "difference_eV": 0.01, "difference_%": 0.2}}, "structure": {"about": "In Å, with atoms counted from 0.", "cell": [[12.693, 0.0, 0.0], [-6.346, 10.992, 0.0], [0.0, 0.0, 19.4]], "symbols": ["S", "S", "S", "S", "S", "S", "S", "S", "S", "S", "S", "S", "S", "S", "S", "S", "Mo", "Mo", "Mo", "Mo", "O", "O", "O", "O", "O", "O", "O", "O", "Mo", "Mo", "Mo", "Mo", "O", "O", "O", "O", "O", "O", "O", "O", "Mo", "Mo", "Mo", "Mo", "O", "O", "O", "O", "O", "O", "O", "O", "Mo", "Mo", "Mo", "Mo", "O", "O", "O", "O", "O", "O", "O", "O"], "positions": [[1.682, 0.735, 1.542], [-0.113, 3.612, 2.115], [-1.379, 6.561, 2.162], [-3.154, 9.185, 2.179], [4.969, 1.064, 2.162], [3.193, 3.689, 2.178], [1.682, 6.231, 1.543], [-0.113, 9.108, 2.115], [8.028, 0.735, 1.542], [6.235, 3.615, 2.114], [4.968, 6.561, 2.163], [3.192, 9.185, 2.178], [11.313, 1.064, 2.162], [9.538, 3.689, 2.179], [8.028, 6.231, 1.543], [6.234, 9.11, 2.114], [1.453, 6.05, 5.793], [-1.284, 4.727, 3.527], [-3.525, 7.175, 3.05], [-2.732, 14.18, 6.473], [-1.914, 8.742, 4.84], [1.661, 7.528, 4.614], [-2.95, 5.739, 4.297], [0.476, 6.648, 7.034], [-4.135, 15.414, 6.496], [0.129, 5.221, 4.772], [-3.249, 12.502, 6.823], [-1.592, 14.642, 7.646], [1.453, 11.545, 5.793], [-1.284, 10.222, 3.527], [-3.524, 12.671, 3.049], [-2.732, 19.676, 6.474], [-1.916, 14.238, 4.84], [1.66, 13.023, 4.613], [-2.949, 11.234, 4.296], [0.475, 12.143, 7.034], [-4.135, 20.91, 6.496], [0.129, 10.716, 4.772], [-3.25, 17.997, 6.824], [-1.592, 20.138, 7.646], [7.798, 6.05, 5.793], [5.062, 4.727, 3.527], [2.822, 7.175, 3.05], [3.613, 14.18, 6.473], [4.431, 8.742, 4.84], [8.006, 7.527, 4.614], [3.397, 5.739, 4.296], [6.82, 6.647, 7.034], [2.211, 15.415, 6.496], [6.475, 5.22, 4.772], [3.095, 12.502, 6.823], [4.752, 14.642, 7.647], [7.8, 11.546, 5.792], [5.061, 10.223, 3.527], [2.821, 12.671, 3.05], [3.614, 19.676, 6.474], [4.433, 14.239, 4.84], [8.008, 13.023, 4.613], [3.396, 11.235, 4.296], [6.822, 12.144, 7.033], [2.211, 20.911, 6.495], [6.475, 10.717, 4.772], [3.095, 17.999, 6.823], [4.753, 20.138, 7.647]], "held_atoms": [], "kicked_atoms": [43, 51, 50, 48], "direction_of_the_kick": [0, 0, 1], "moves_of_over_0.2_Å_by_the_end_of_the_trial_at_12.06_eV": {"S 0": [0.34, -0.18, 0.23], "S 1": [-1.1, -1.12, 3.16], "S 2": [0.25, 0.06, 0.93], "S 3": [-0.17, -0.3, 0.86], "S 4": [0.28, -0.56, 0.67], "S 5": [0.44, -0.37, 0.7], "S 6": [0.56, -0.26, 0.47], "S 7": [-0.03, -0.7, 1.12], "S 8": [0.98, 0.08, -0.35], "S 9": [0.41, -0.23, 1.06], "S 10": [0.45, -0.21, 0.9], "S 11": [-0.17, -0.08, 0.75], "S 12": [0.41, 0.32, 1.32], "S 13": [0.61, 0.02, 0.41], "S 14": [0.54, -0.59, 1.09], "S 15": [-0.24, 0.31, 0.4], "Mo 16": [0.25, -0.42, 0.42], "Mo 17": [0.05, -0.04, 0.99], "Mo 18": [0.26, -0.26, 1.11], "Mo 19": [0.29, -0.34, 0.95], "O 20": [-0.16, -0.26, 0.88], "O 21": [0.28, -0.28, 0.54], "O 22": [0.42, -0.35, 1.15], "O 23": [-0.01, -0.67, 0.29], "O 24": [0.31, -0.3, 0.67], "O 25": [0.6, -0.46, 0.11], "O 26": [0.13, -0.33, 0.48], "O 27": [0.18, -0.58, 1.12], "Mo 28": [0.14, -0.28, -0.05], "Mo 29": [-0.12, -0.35, 0.86], "Mo 30": [0.24, -0.35, 0.46], "Mo 31": [-0.08, -0.22, 0.62], "O 32": [0.42, -0.2, 1.01], "O 33": [-0.32, -0.85, -0.53], "O 34": [-0.04, -0.24, 0.67], "O 35": [1.14, 0.35, -0.13], "O 36": [-0.03, -0.22, 0.29], "O 37": [-0.29, -0.1, 0.96], "O 38": [-0.03, -0.25, 0.63], "O 39": [-0.33, -0.1, 0.78], "Mo 40": [-0.27, 0.11, 1.5], "Mo 41": [0.27, -0.22, 1.01], "Mo 42": [0.37, -0.21, 0.53], "Mo 43": [-1.8, 3.46, 6.07], "O 44": [0.15, -0.12, 0.78], "O 45": [0.26, -0.57, 0.85], "O 46": [0.21, -0.26, 0.66], "O 47": [-0.57, 0.09, 1.21], "O 48": [-0.39, 0.42, 1.56], "O 49": [0.01, -0.02, 1.16], "O 50": [-0.88, 4.06, 7.0], "O 51": [-2.37, 2.31, 3.4], "Mo 52": [0.05, -0.08, 0.48], "Mo 53": [-0.07, -0.13, 0.75], "Mo 54": [0.26, -0.27, 0.12], "Mo 55": [-0.1, -0.01, 0.92], "O 56": [-4.13, 4.27, 8.16], "O 57": [0.08, -0.24, 0.35], "O 58": [-0.02, -0.03, 0.63], "O 59": [0.18, 0.14, 0.45], "O 60": [-0.1, -0.13, 0.7], "O 61": [0.04, -0.11, 0.69], "O 62": [-0.15, 0.08, 1.25], "O 63": [-0.13, 0.26, 0.82]}}, "run_times": ["r²SCAN relaxation in VASP (64 atoms): 1,970 s on 16 vCPUs (Intel Xeon).", "single point in VASP (r²SCAN), 6 runs (60 to 64 atoms): 109 to 1,024 s each on 16 vCPUs (AMD EPYC, Intel Xeon).", "single points of a free atom or molecule in VASP, in several spin states (r²SCAN), 3 runs (4 atoms): 148 to 174 s each on 16 vCPUs (AMD EPYC, Intel Xeon).", "a leg of a r²SCAN trajectory in VASP, 25 runs (64 atoms): 1,348 to 5,381 s each on 16 vCPUs (AMD EPYC, Intel Xeon).", "single points in VASP (r²SCAN, r²SCAN+rVV10, PBEsol, RPBE), 2 runs (60 to 64 atoms): 181 to 510 s each on 16 vCPUs (AMD EPYC).", "single points of a free atom or molecule in VASP, in several spin states (r²SCAN, r²SCAN+rVV10, PBEsol, RPBE) (4 atoms): 161 s on 16 vCPUs (Intel Xeon).", "r²SCAN single point in VASP, with Bader's charges by critic2 (64 atoms): 244 s on 16 vCPUs (AMD EPYC).", "single points in VASP (r²SCAN, HSE06), 2 runs (60 to 64 atoms): 601 to 1,060 s each on 16 vCPUs (Intel Xeon).", "single points of a free atom or molecule in VASP, in several spin states (r²SCAN, HSE06) (4 atoms): 167 s on 16 vCPUs (Intel Xeon)."]}